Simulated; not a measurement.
{"formula": "La2FeRhSi2", "space_group": "P-4m2", "property": "orbital make-up of the electronic states", "method": {"name": "r²SCAN, with Löwdin's projections of the states", "program": "our DFT code", "known_error": "In our tests on 61 crystals, our DFT code and VASP agreed within 0.05 eV on a centre and 1 point on a share nine times in ten, but another choice of orbitals often changes a share by 10 to 60% of itself, and typically moves a centre by 0.1 eV, or by 0.3 for an early metal's d and 0.7 for a metal's p."}, "notes": ["Our DFT code projects the states on free atoms' orbitals, made orthogonal by Löwdin's method, and our own script averages over energy, so counts and shares are approximate.", "A shell's centre is the mean energy of the middle 80% of its filled states, over all its element's atoms, and its marks are the means around their 10% and 90% points. Its count includes its share of the bonds, so a formally empty shell has one too.", "Energies are from the Fermi level, and states are counted down to −12 eV, or −17 for La 5d and Si 3p. A shell may have gaps between its marks, so its centre is a mean and needn't be a level. Weight in a distant band can pull a mark far out, and the centre too.", "Densities of states are of both spins, and are converged to about 5%, except beside narrow peaks and in dips. Those at the Fermi level are averaged over about 0.1 eV, so beside a steep edge they take in its tail.", "The rest of the states lies in shells that aren't named, such as most elements' outer s, or in no orbital, as between the atoms. Most metals' empty p shells aren't projected on, so their neighbours' counts and shares take in part of that weight.", "The d shell of La is wide enough to take in part of the neighbours' states, so its weight in the filled states and at the Fermi level can be too high.", "The f shell of La is empty in the free atom, so its count is mixed in from other states, and its weight in the filled states and at the Fermi level depends much on the projection.", "The remaining notes are on the crystal's structure and ground state.", "r²SCAN puts the magnetic metals Cr, Fe and Co too low in energy beside many of their compounds, so one that has been made can seem unstable, most of all where that element is among its competing phases.", "r²SCAN can give a metal moments that are too large, or that the real one lacks, and can choose the wrong order."], "values": {"filled_shells": {"La 5d": {"electrons_per_atom": 2.3, "centre_eV": -2.01, "lower_mark_eV": -6.4, "upper_mark_eV": -0.2}, "La 4f": {"electrons_per_atom": 0.2, "centre_eV": -1.79, "lower_mark_eV": -4.8, "upper_mark_eV": -0.2}, "Fe 3d": {"electrons_per_atom": 6.8, "centre_eV": -2.19, "lower_mark_eV": -3.9, "upper_mark_eV": -0.5}, "Rh 4d": {"electrons_per_atom": 8.3, "centre_eV": -3.06, "lower_mark_eV": -4.9, "upper_mark_eV": -1.1}, "Si 3p": {"electrons_per_atom": 2.9, "centre_eV": -2.87, "lower_mark_eV": -4.8, "upper_mark_eV": -0.8}}, "states_at_the_fermi_level_per_eV_per_atom": 0.77, "mean_states_per_eV_per_atom_in_ranges_from_the_fermi_level": {"−1.5 to 0 eV": 0.84, "−0.3 to 0 eV": 0.89, "0 to 0.3 eV": 0.65, "0 to 1.5 eV": 0.75}, "shares_at_the_fermi_level_percent": {"La 5d": 36, "Fe 3d": 29, "Si 3p": 13, "Rh 4d": 12, "La 4f": 3, "the rest": 7}, "states_at_the_fermi_level_per_eV_per_atom_of_its_element": {"La 5d": 0.83, "La 4f": 0.076, "Fe 3d": 1.33, "Rh 4d": 0.54, "Si 3p": 0.29}}, "structure": {"cell": {"a": 4.243, "c": 7.01}, "sites": [["La", "2g", 0, 0.5, 0.3178], ["Fe", "1a", 0, 0, 0], ["Rh", "1b", 0.5, 0.5, 0], ["Si", "2g", 0, 0.5, 0.8296]], "relaxed_in": "r²SCAN", "starting_structure": "a calculated one, made by putting other elements into a structure from the Materials Project or the Crystallography Open Database and relaxing it with the learned potential PET-OMat"}, "ground_state": {"method": "r²SCAN", "program": "our DFT code", "energy_above_hull_meV_per_atom": 74, "magnetic_order": "antiferromagnetic"}, "notes_on_the_results": {"notes": ["Within 1.5 eV of the Fermi level the density of states, per eV and atom and averaged over about 0.1 eV, is highest (1.18) at +0.70 eV. It stays above half of that from +0.48 to +0.97 eV. Within 1.5 eV of the Fermi level it is lowest (0.39) at +0.35 eV."]}, "run_times": {"this_property": ["Our DFT code, r²SCAN single point with density of states (12 atoms, 180 k-points, 1,210-point k-mesh for the density of states, spin-polarised): 90 s on 16 vCPUs (AMD EPYC)."]}}